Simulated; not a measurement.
{"material": "VRh on InGaP₂(001)", "family": "metallic compounds on III–V and II–VI semiconductors", "design": {"semiconductor": "InGaP2", "face": "(001)", "contact": "VRh"}, "name": "VRh on InGaP₂(001)", "semiconductor": "InGaP2", "semiconductor_face": "(001)", "contact": "VRh", "contact_structure": "relaxed from COD 1523175", "contact_space_group": "P4/mmm", "spin": "none, so any magnetic order is left out", "terminating_element": null, "segregated_element": null, "method": "Periodic cells of alternating semiconductor and contact, each with two interfaces and its own orientation of the contact, which takes the strain. The learned potential PET-MAD chose each cell's endings and arrangement. Our DFT code then relaxed all but the semiconductor's middle in r²SCAN (PAW, 480 eV). A barrier joins r²SCAN's Fermi level to the bulk's HSE06 band edges through the electrostatic potential in that middle, with spin–orbit coupling in the valence edge. It and the interface energy are means of the cell's two interfaces. The interface energy is against the bulk semiconductor and a bulk supercell of the strained contact that is free to distort, at the chemical potentials given, which are in the middle of any range that is left free, and against the pure element for any added atoms. That supercell has the area in which the cell was searched, and is at least 8 Å thick. The interface energy with no reservoir has each cell at the potentials that favour it least, of those that the two crystals allow with the difference between the two mixed elements held as given. A relaxation has settled once its forces are under 0.12 eV/Å and the next step promises under 0.03 eV, or once they are under 0.35 eV/Å and two steps have gained under 0.03 eV.", "check_against_measurements": {"summary": "This method failed its comparison with measurements on such contacts. Against 47 published barriers of cleanly laid contacts on III–V crystals, nearly all pure metals and two on an antimony-covered face, it was 0.30 eV off (root mean square), and 0.19 eV too low on average. The difference between two contacts on one crystal was 0.22 eV off, which is worse than the 0.17 eV of predicting none, though the difference between two semiconductors under one metal did beat that. These compounds, the ordered alloys and interface energies are unchecked. So these values are this method's, and aren't known to be a real contact's.", "properties": {}}, "notes": ["every interface is clean and at 0 K; the search lets the outer 3 to 4 Å of each crystal mix, which for a reactive metal can take up most or all of the contact, as that may be only 11 Å thick", "the search is short and can miss the lowest arrangement, and the barriers have no image lowering or band bending", "the k-mesh is shifted to leave out the zone's centre, so states at a band's very edge aren't sampled; a negative barrier means that the Fermi level lies in the band, and its size is rough", "VASP supplied the band edges' small steps from the k-mesh to the true extrema, and the spin–orbit shift", "the two mixed elements' chemical potentials differ as the energies of formation of InP and GaP do, or as nearly as the contact allows", "InGaP₂ is an ordered crystal, which stands for the alloy with equal parts"], "caution": "Some of these results are doubtful; see the notes after them.", "electron_barrier_eV": 0.56, "hole_barrier_eV": 1.18, "hse06_band_gap_eV": 1.73, "interface_energy_J_per_m2": 0.2, "interface_energy_with_no_reservoir_J_per_m2": 0.76, "values_are": "means over the cells", "cells_without_a_result": 0, "barrier_standard_error_eV": 0.14, "barrier_standard_error_is": "from the 0.14 eV by which such a contact's cells usually scatter", "chemical_potentials_against_the_elements_eV": {"In": -0.35, "Ga": -0.64, "P": -0.35, "V": -0.4, "Rh": -0.4}, "cells": [{"contact_face": "(001)", "contact_strains_percent": [4.1, 4.1], "area_angstrom2": 64.1, "formula": "Ga16In16P37Rh39V32", "electron_barrier_eV": 0.56, "hole_barrier_eV": 1.18, "interface_energy_J_per_m2": 0.2, "k_mesh": [4, 4, 1], "largest_force_eV_per_angstrom": 0.081, "relaxation_settled": true, "thickest_mixed_layer_angstrom": 2.0, "contact_atoms": 71, "contact_atoms_over_3.6_angstrom_from_the_semiconductors": 42, "structure_from_the_learned_potential": {"lattice_angstrom": [[8.004, 0.0, 0.0], [0.0, 8.004, 0.0], [-0.011, -4.0, 39.034]], "species": ["V", "V", "V", "V", "V", "P", "V", "V", "Rh", "V", "Rh", "Rh", "Rh", "Rh", "Rh", "Rh", "P", "P", "P", "P", "In", "In", "In", "In", "P", "P", "P", "P", "Ga", "Ga", "Ga", "Ga", "P", "P", "P", "P", "In", "In", "In", "In", "P", "P", "P", "P", "Ga", "Ga", "Ga", "Ga", "P", "P", "P", "P", "In", "In", "In", "In", "P", "P", "P", "P", "Ga", "Ga", "Ga", "Ga", "P", "P", "P", "P", "In", "In", "In", "In", "P", "P", "P", "P", "Ga", "Ga", "Ga", "Ga", "P", "P", "P", "P", "Rh", "Rh", "Rh", "Rh", "Rh", "Rh", "Rh", "Rh", "V", "V", "V", "V", "V", "V", "V", "V", "Rh", "Rh", "Rh", "Rh", "Rh", "Rh", "Rh", "Rh", "V", "V", "V", "V", "V", "V", "V", "V", "Rh", "Rh", "Rh", "Rh", "Rh", "Rh", "Rh", "Rh", "V", "V", "V", "V", "V", "V", "V", "V", "Rh", "Rh", "Rh", "Rh", "Rh", "Rh", "Rh", "Rh"], "cartesian_positions_angstrom": [[2.148, 8.226, -14.563], [1.764, 3.683, -14.505], [5.816, 7.789, -14.564], [6.216, 4.187, -14.56], [3.879, 1.851, -14.455], [0.027, 1.972, -14.393], [7.852, 5.849, -14.467], [4.153, 6.153, -14.459], [6.063, 2.016, -13.07], [1.918, 2.014, -12.764], [7.975, -0.005, -13.008], [4.014, 3.989, -13.031], [4.014, 0.039, -12.645], [7.978, 4.114, -12.575], [1.999, 6.006, -13.062], [5.977, 6.022, -12.598], [1.89, -0.058, -11.652], [2.12, 4.062, -11.651], [6.101, 0.121, -11.616], [5.864, 3.897, -11.624], [2.005, 6.006, -9.902], [6.004, 6.009, -9.893], [2.014, 2.001, -9.91], [6.008, 2.017, -9.828], [-0.005, 6.0, -8.353], [4.011, 6.014, -8.345], [0.037, 2.018, -8.329], [3.978, 1.996, -8.321], [0.006, 0.001, -7.032], [0.007, 4.015, -7.015], [4.002, 8.001, -7.011], [4.0, 4.013, -7.026], [6.01, -0.001, -5.73], [6.003, 4.003, -5.73], [1.999, 8.0, -5.725], [2.006, 4.006, -5.723], [6.003, 6.003, -4.164], [6.003, 2.001, -4.164], [2.001, 6.003, -4.164], [2.001, 2.001, -4.164], [8.004, 6.003, -2.616], [0.0, 2.001, -2.616], [4.002, 6.003, -2.616], [4.002, 2.001, -2.616], [0.0, 0.0, -1.308], [0.0, 4.002, -1.308], [4.002, 8.004, -1.308], [4.002, 4.002, -1.308], [6.003, 0.0, 0.0], [6.003, 4.002, 0.0], [2.001, 8.004, 0.0], [2.001, 4.002, 0.0], [6.003, 6.003, 1.549], [6.003, 2.001, 1.549], [2.001, 6.003, 1.549], [2.001, 2.001, 1.549], [8.004, 6.003, 3.098], [0.0, 2.001, 3.098], [4.002, 6.003, 3.098], [4.002, 2.001, 3.098], [0.0, 0.0, 4.406], [0.0, 4.002, 4.406], [4.002, 8.004, 4.406], [4.002, 4.002, 4.406], [6.004, 0.0, 5.72], [6.004, 3.991, 5.719], [2.001, 7.994, 5.719], [2.001, 4.002, 5.719], [6.001, 5.998, 7.245], [1.998, 1.997, 7.246], [1.998, 5.998, 7.269], [6.0, 1.997, 7.27], [3.987, 1.983, 8.818], [4.01, 5.992, 8.817], [8.012, 1.99, 8.818], [7.99, 5.986, 8.817], [4.003, 7.989, 10.085], [4.006, 3.987, 10.117], [0.004, 7.989, 10.117], [0.001, 3.987, 10.085], [6.08, 8.107, 11.581], [5.924, 3.862, 11.584], [1.922, 7.864, 11.584], [2.078, 4.106, 11.581], [4.001, 7.982, 12.624], [4.003, 3.984, 12.96], [6.003, 1.982, 12.974], [-0.001, 3.98, 12.624], [6.002, 5.985, 12.623], [0.001, 7.986, 12.959], [2.0, 1.983, 12.622], [2.001, 5.984, 12.974], [3.836, 1.832, 14.439], [4.163, 6.128, 14.443], [8.165, 2.127, 14.443], [7.837, 5.834, 14.44], [5.819, 7.829, 14.552], [6.184, 4.135, 14.554], [2.18, 0.134, 14.553], [1.818, 3.826, 14.553], [6.002, 1.982, 15.939], [4.003, 7.986, 16.375], [6.005, 5.984, 16.363], [4.004, 3.981, 15.94], [2.004, 1.982, 16.362], [0.0, 7.984, 15.938], [2.001, 5.983, 15.936], [0.001, 3.983, 16.375], [4.17, 2.149, 17.842], [1.828, 7.816, 17.833], [3.835, 5.816, 17.83], [2.18, 4.15, 17.835], [7.834, 1.816, 17.831], [6.175, 8.16, 17.836], [8.173, 6.151, 17.834], [5.827, 3.814, 17.838], [6.009, 1.986, 19.729], [4.007, 7.985, 19.295], [6.002, 5.991, 19.284], [4.006, 3.99, 19.735], [2.001, 1.986, 19.288], [0.001, 7.991, 19.716], [2.008, 5.984, 19.701], [0.006, 3.98, 19.29], [3.837, 1.823, 21.185], [2.18, 8.173, 21.18], [4.17, 6.152, 21.204], [1.833, 3.799, 21.193], [8.169, 2.135, 21.202], [5.825, 7.824, 21.193], [7.84, 5.824, 21.131], [6.181, 4.163, 21.177], [6.006, 1.998, 22.638], [3.997, 8.006, 23.102], [6.062, 6.0, 23.084], [4.011, 3.984, 22.648], [2.0, 1.975, 23.084], [0.014, 8.005, 22.623], [2.04, 6.004, 22.56], [0.001, 4.044, 23.099]]}, "structure_relaxed_in_r2scan": {"lattice_angstrom": [[8.004, 0.0, 0.0], [0.0, 8.004, 0.0], [-0.05, -3.975, 39.023]], "species": ["V", "V", "V", "V", "V", "P", "V", "V", "Rh", "V", "Rh", "Rh", "Rh", "Rh", "Rh", "Rh", "P", "P", "P", "P", "In", "In", "In", "In", "P", "P", "P", "P", "Ga", "Ga", "Ga", "Ga", "P", "P", "P", "P", "In", "In", "In", "In", "P", "P", "P", "P", "Ga", "Ga", "Ga", "Ga", "P", "P", "P", "P", "In", "In", "In", "In", "P", "P", "P", "P", "Ga", "Ga", "Ga", "Ga", "P", "P", "P", "P", "In", "In", "In", "In", "P", "P", "P", "P", "Ga", "Ga", "Ga", "Ga", "P", "P", "P", "P", "Rh", "Rh", "Rh", "Rh", "Rh", "Rh", "Rh", "Rh", "V", "V", "V", "V", "V", "V", "V", "V", "Rh", "Rh", "Rh", "Rh", "Rh", "Rh", "Rh", "Rh", "V", "V", "V", "V", "V", "V", "V", "V", "Rh", "Rh", "Rh", "Rh", "Rh", "Rh", "Rh", "Rh", "V", "V", "V", "V", "V", "V", "V", "V", "Rh", "Rh", "Rh", "Rh", "Rh", "Rh", "Rh", "Rh"], "cartesian_positions_angstrom": [[2.23, 8.263, -14.579], [1.79, 3.618, -14.491], [5.832, 7.774, -14.543], [6.25, 4.227, -14.524], [3.897, 1.844, -14.513], [0.04, 1.907, -14.498], [7.925, 5.813, -14.434], [4.16, 6.154, -14.446], [6.106, 2.007, -13.158], [1.827, 2.023, -12.79], [8.018, -0.028, -13.025], [4.031, 3.973, -13.022], [4.0, 0.086, -12.647], [7.997, 4.175, -12.494], [2.042, 6.01, -12.99], [5.969, 6.031, -12.603], [1.907, -0.052, -11.613], [2.17, 4.016, -11.649], [6.118, 0.159, -11.633], [5.89, 3.856, -11.633], [1.957, 5.975, -9.957], [5.983, 5.998, -9.933], [2.052, 1.988, -9.913], [6.028, 2.001, -9.825], [-0.021, 5.996, -8.367], [3.97, 5.992, -8.382], [0.055, 2.012, -8.33], [4.001, 1.991, -8.315], [0.007, -0.006, -7.044], [0.005, 4.009, -7.025], [3.99, 7.978, -7.034], [3.994, 4.01, -7.034], [6.003, -0.006, -5.731], [5.998, 4.004, -5.724], [1.996, 7.998, -5.716], [2.002, 4.006, -5.714], [6.003, 6.003, -4.164], [6.003, 2.001, -4.164], [2.001, 6.003, -4.164], [2.001, 2.001, -4.164], [8.004, 6.003, -2.616], [0.0, 2.001, -2.616], [4.002, 6.003, -2.616], [4.002, 2.001, -2.616], [0.0, 0.0, -1.308], [0.0, 4.002, -1.308], [4.002, 8.004, -1.308], [4.002, 4.002, -1.308], [6.003, 0.0, 0.0], [6.003, 4.002, 0.0], [2.001, 8.004, 0.0], [2.001, 4.002, 0.0], [6.003, 6.003, 1.549], [6.003, 2.001, 1.549], [2.001, 6.003, 1.549], [2.001, 2.001, 1.549], [8.004, 6.003, 3.098], [0.0, 2.001, 3.098], [4.002, 6.003, 3.098], [4.002, 2.001, 3.098], [0.0, 0.0, 4.406], [0.0, 4.002, 4.406], [4.002, 8.004, 4.406], [4.002, 4.002, 4.406], [6.001, 0.004, 5.716], [6.005, 4.0, 5.716], [2.003, 8.002, 5.716], [1.999, 4.006, 5.716], [6.004, 6.004, 7.26], [2.002, 2.002, 7.261], [2.002, 6.004, 7.274], [6.004, 2.002, 7.273], [3.998, 2.008, 8.823], [4.008, 6.004, 8.823], [8.01, 2.001, 8.823], [8.0, 6.009, 8.823], [4.004, 8.008, 10.086], [4.002, 4.006, 10.124], [0.001, 8.008, 10.125], [0.002, 4.006, 10.086], [6.073, 8.121, 11.546], [5.935, 3.889, 11.546], [1.933, 7.892, 11.545], [2.071, 4.118, 11.544], [4.003, 8.006, 12.616], [4.003, 4.004, 12.897], [6.004, 2.003, 12.92], [0.001, 4.004, 12.615], [6.005, 6.005, 12.602], [0.002, 8.007, 12.897], [2.003, 2.003, 12.604], [2.002, 6.005, 12.917], [3.861, 1.864, 14.41], [4.144, 6.143, 14.408], [8.148, 2.14, 14.408], [7.864, 5.867, 14.408], [5.796, 7.818, 14.516], [6.212, 4.19, 14.518], [2.21, 0.187, 14.518], [1.795, 3.817, 14.515], [6.004, 2.001, 15.904], [4.003, 8.004, 16.359], [6.004, 6.004, 16.339], [4.004, 4.002, 15.911], [2.001, 2.002, 16.34], [0.0, 8.006, 15.912], [2.002, 6.003, 15.903], [0.002, 4.002, 16.355], [4.178, 2.178, 17.806], [1.816, 7.819, 17.802], [3.829, 5.825, 17.803], [2.188, 4.187, 17.804], [7.828, 1.824, 17.808], [6.186, 8.19, 17.807], [8.18, 6.178, 17.799], [5.821, 3.814, 17.805], [6.001, 2.0, 19.693], [4.003, 8.005, 19.281], [6.005, 6.005, 19.264], [4.005, 4.003, 19.693], [2.003, 1.999, 19.269], [-0.0, 8.001, 19.696], [2.004, 6.002, 19.666], [0.004, 3.999, 19.27], [3.832, 1.83, 21.177], [2.186, 8.209, 21.157], [4.171, 6.172, 21.159], [1.822, 3.783, 21.163], [8.165, 2.145, 21.173], [5.803, 7.828, 21.175], [7.837, 5.834, 21.128], [6.21, 4.189, 21.153], [6.003, 2.006, 22.618], [3.998, 8.017, 23.109], [6.05, 6.027, 23.038], [4.013, 4.0, 22.607], [1.984, 1.994, 23.066], [0.01, 8.012, 22.647], [2.032, 6.01, 22.526], [-0.001, 4.021, 23.091]]}}], "notes_on_the_results": {"notes": ["in cell 1 the two interfaces together are rich in the semiconductor's anions, as the search could choose among a face's endings and add atoms; a real contact with fewer to draw on could have another barrier", "at this strain the contact's ideal crystal is unstable, and distorts in the cell as it does in the bulk; the interface energy is rough, since a thin film needn't distort just as that bulk does, and each 0.03 eV an atom between them is worth about 0.3 J/m², or 27% of a typical 1 J/m²", "in its cell the two crystals have mixed, so the interface isn't abrupt: the barrier there is that of the mixed layer found, and not of the contact's own crystal and face, and the interface energy includes the heat of that reaction, as far as this thin cell and short search let it go", "the search could add or remove atoms at the chemical potentials given, as if from a reservoir, and the interface energy includes what that gained; had the two crystals been their only source, with pure elements left over or the alloy's proportions shifted, the same cells would give 0.76 J/m², or less if those elements reacted in turn", "along (001) this ordered alloy is a stack of pure planes, and the search tried only three of each face's four endings, so which parent compound's layer meets the contact, and a surplus of up to a plane, may come from that limit or from only a slight preference"]}, "run_times": ["structure search with the learned potential PET-MAD, 6 runs (126 to 193 atoms): 510 to 674 s each on 16 vCPUs (AMD EPYC, Intel Xeon).", "r²SCAN relaxation in our DFT code (140 atoms): 285 s on 16 vCPUs (AMD EPYC).", "r²SCAN single point in our DFT code (140 atoms): 852 s on 16 vCPUs (AMD EPYC).", "relaxation of the strained bulk contact with the learned potential PET-MAD (2 atoms): 17 s on 4 vCPUs (AMD EPYC).", "relaxations of a shaken bulk supercell with the learned potential PET-MAD (64 atoms): 38 s on 16 vCPUs (Intel Xeon).", "r²SCAN relaxation of a bulk supercell of the contact in our DFT code (64 atoms): 54 s on 16 vCPUs (Intel Xeon).", "r²SCAN single point of a bulk supercell of the contact in our DFT code, 2 runs (64 atoms): 51 to 63 s each on 16 vCPUs (AMD EPYC, Intel Xeon).", "r²SCAN single points of the bulk references in our DFT code (2 atoms): 5 s on 16 vCPUs (Intel Xeon)."]}